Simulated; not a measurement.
{"formula": "Y2(CN2)3", "space_group": "R-3c", "property": "point defect", "of": {"defect": "La on Y's site"}, "method": {"name": "r²SCAN supercell at one k-point, searched from several starting structures in PBEsol, corrected for its size, and set against HSE06's band edges", "program": "VASP 6.6.1, with our DFT code for the band edges and the permittivity, and pydefect 0.10.1 for the correction"}, "notes": ["Charges from +2 to −2 were calculated, in a supercell of 66 atoms whose images lie 10.6 Å apart. There, at one mean-value k-point, away from Γ, VASP relaxed 15 defect structures with PBEsol, and then, with r²SCAN, the best at each charge that the defect held. A relaxation stops, often at its first step in the second functional, once it is predicted to gain under 4 meV more in the first or 8 meV in the second, and that gain is counted. One that runs out of steps may have up to 50 meV left. The size correction (after Kumagai and Oba) uses a static permittivity of 6.0 to 12.7 by axis.", "Where La has a partly filled d or f shell, its levels are less sure, since r²SCAN misplaces such a shell.", "An electron that might trap itself beside it wasn't sought. This La has its usual valence at a charge of 0, so at −2 the last electrons may be trapped on the host's atoms beside it. Only the nearest neighbours are listed, so longer bonds may be left out. HSE06 often makes so wide a gap too narrow, by a few tenths of an eV or, in the widest, by over 2 eV, so levels may lie further from one edge or both than is given, and one just inside the true gap may be missed. The edges' error also passes into the formation energies of charged states, and of those with a shallow or localised carrier.", "The remaining notes are on the crystal's structure and ground state.", "The gap in r²SCAN is typically 20 to 30% too narrow, by our tests."], "caution": "Some of these results are doubtful; see the notes after them.", "structure": {"cell": {"a": 6.451, "c": 29.738}, "sites": [["Y", "12c", 0, 0, 0.1635], ["C", "18e", 0.2926, 0, 0.25], ["N", "36f", 0.0065, 0.4143, 0.9553]], "relaxed_in": "r²SCAN", "starting_structure": "a calculated one from the Materials Project"}, "values": {"host_band_gap_eV": 5.22, "stable_charges": [0, -2], "transition_levels": [{"charges": "0/-2", "above_valence_band_eV": 4.63, "below_conduction_band_eV": 0.6}], "formation_energy_with_fermi_level_at_valence_band_top_eV": {"0": 0.4, "-1": 5.31, "-2": 9.65}, "formation_energy_with_fermi_level_in_mid_gap_eV": 0.4, "growth_for_these_energies": {"chemical_potentials_from_elements_at_0_K_eV": {"La": -3.3, "Y": -3.33}, "in_equilibrium_with": ["elemental C", "solid YN from the Materials Project", "solid La₂(CN₂)₃ (structure by analogy)"]}, "capture_of_a_carrier": {"charge_before": -2, "captures": "hole", "zero_phonon_line_eV": 4.34, "relaxation_energy_eV": 1.37, "mean_phonon_energy_meV": 82, "huang_rhys_factor": null, "classical_barrier_to_nonradiative_capture_eV": 1.61, "emission_peak_if_radiative_eV": 2.97, "emission_width_at_300_K_eV": 0.82}}, "ground_state": {"method": "r²SCAN", "program": "our DFT code", "energy_above_hull_meV_per_atom": 7, "magnetic_order": "none"}, "notes_on_the_results": {"notes": ["Aligned by the mean electrostatic potential, HSE06's valence-band top lies 0.50 eV below r²SCAN's, and its conduction-band bottom 0.30 eV above r²SCAN's, whose gap is 4.42 eV with the supercell's settings. Unless it is said below, a deep level stays put while those edges move, so its depth changes by that edge's shift.", "The level (0/−2) takes more than one electron at once (negative U), and there the charge −1 lies 0.28 eV higher.", "At a charge of 0, it has 6 N at 2.46 to 2.54 Å, where Y had 6 N at 2.34 to 2.39 Å. At a charge of −2, it has 6 N at 2.39 to 2.67 Å and 1 C at 2.65 Å, where Y had 6 N at 2.34 to 2.39 Å, and lies 0.4 Å off the site. At a charge of +1 the defect has the localised hole. 41% of its orbital is on one N, with 40% on another N nearby. The first N's bond to C, of 1.23 Å, hardly changes, and its 2 bonds to Y, of 2.33 to 2.37 Å, lengthen by 0.12 Å.", "By these energies the crystal can't form from N₂ at 1000 K and 1 bar (−1.03 eV for N), so the growth that needs the least of that gas is taken, whether or not it is the best.", "At a charge of −2 the defect can capture a hole from the valence-band top, which frees 4.34 eV. The atoms then move, by 4.5 amu^½ Å in mass-weighted distance, and give 1.37 eV to phonons, so the emission peaks at 2.97 eV. Of that relaxation, 0.26 eV is the correction for the cell's size, mostly for the ions' polarisation beyond it. The motion and its forces are only those within the cell. By the forces that set off that motion, the phonons' mean energy is 82 meV, and so the Huang–Rhys factor is 17. That makes the band 0.79 eV wide at half its height in the cold, and 0.82 eV at 300 K. The two states' parabolas cross 1.6 eV up, which is the classical barrier to capture without light. Any error in HSE06's gap passes into these energies. This capture is at the level (−1/−2), 4.34 eV above the valence-band top and 0.88 eV below the conduction-band bottom. That isn't among the levels above, since the state at a charge of −1 misses being stable by 0.28 eV where it comes nearest. In that state, with one unpaired electron and 63% of the atoms' spin on one C, one La and one N, it has 6 N at 2.50 to 2.61 Å and 1 C at 2.75 Å, where Y had 6 N at 2.34 to 2.39 Å, and lies 0.3 Å off the site. Stiff modes rule the phonons' mean energy, and far softer ones the atoms' motion, so that Huang–Rhys factor can't be trusted. The hole is taken from its band's edge, though by this method it first traps itself in this crystal, by 0.54 eV, which would lower the zero-phonon line by as much. In our tests in GaN, this method's emission peaks were 0.15 to 0.9 eV too low.", "A hole traps itself beside it by 0.53 eV, and in the perfect crystal by 0.54 eV, so the defect hardly binds it, and the energy and levels at a charge of +1 aren't counted.", "These numbers aren't settled, and are only for information. With the Fermi level at the valence-band top, the formation energy came out at −0.13 eV at a charge of +1. A localised carrier's energy is from an orbital of the distorted cell without it, and moves with its band edge from r²SCAN to HSE06. Counted from the valence-band top, the runs put the level (+1/0) at 0.53 eV.", "With the Fermi level less than 0.40 eV below the conduction-band bottom its energy is below zero, so it would form until it had pushed the Fermi level back.", "The remaining notes are on the crystal's structure and ground state.", "The crystal lies 7 meV per atom above another structure of this formula, one built by analogy with a form of Tm₂C₃N₆, in space group C2/m."], "on_the_method": {"known_error": "This sort of defect wasn't checked systematically, but donors' levels deeper than 0.1 eV were 0.4 eV from measured ones on average, and anion vacancies' 0.6 eV; formation energies were 0.5 eV off for Schottky and Frenkel pairs, nearly all in halides, and a like calculation of neutral oxygen vacancies was 0.8 eV off."}}, "run_times": {"this_property": ["Our DFT code, r²SCAN single point (22 atoms, 36 k-points): 7 s on 4 vCPUs (AMD EPYC).", "Our DFT code, HSE06 single point with band energies (22 atoms, 25 k-points, bands at 4 k-points): 77 s on 16 vCPUs (AMD EPYC).", "Our DFT code, r²SCAN single point with band energies (22 atoms, 64 k-points, bands at 4 k-points): 10 s on 4 vCPUs (AMD EPYC).", "Our DFT code, r²SCAN DFPT Γ-point phonons, permittivity and Born charges with their ground state (22 atoms, 36 k-points, further k-points of its own for the field's response): 47 s on 16 vCPUs (Intel Xeon).", "pydefect, finite-size charge corrections, 20 runs: 2 to 4 s each on 4 vCPUs (Intel Xeon), summing to 49 s.", "Its runs, timed or not, include those on the perfect crystal, and any on an element, but not those behind its hull of competing phases."]}}